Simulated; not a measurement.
{"formula": "Ca2CrF8", "space_group": "P-1", "property": "phonon spectrum", "method": {"name": "harmonic phonons by finite displacements in r²SCAN+U", "program": "Our DFT code for the forces and phonopy 4.13 for the interpolation, with our own scripts for the force constants and sums", "known_error": "In our tests of r²SCAN, 11 of 136 crystals with a measured structure had an imaginary mode, and in 7 crystals whose lowest mode was at 20i to 73i cm⁻¹, VASP's lay within 9 cm⁻¹ of it."}, "notes": ["The force constants are from frozen waves at 8 distinct wavevectors, on a superlattice that is at least 8 Å across.", "The LO–TO splitting is from Born charges and ε∞ found by perturbation theory in our DFT code with PBEsol+U, on the crystal as relaxed in PBEsol+U, with a U of 2.8 eV on Cr, so the longitudinal modes and the highest frequency are less sure than the rest.", "The optical frequencies at Γ are without the shift of the longitudinal modes.", "The zone's boundary is listed only where a wave doubles the cell.", "The dispersion's lines are in the reciprocal axes of the conventional cell, and run from Γ up to the wave that doubles the primitive cell. A point with * is interpolated, which is least sure for the lowest branches, and can make a real mode imaginary. At ζ = 0 the longitudinal modes have their shift for that direction. On a superlattice under 10 Å across, a low mode with * can be off by half or more, as one was in our test of HfVGe.", "A negative frequency is an imaginary one.", "Wavevectors q are in the reciprocal axes of the conventional cell.", "The remaining notes are on the crystal's structure and ground state.", "The crystal's structure is within 0.1 Å of space group C2/m.", "In our tests on five chlorides and bromides, the gap in r²SCAN with a U was up to 1.5 eV too narrow. We have tested no fluoride, whose gap may be several eV too narrow.", "r²SCAN+U can choose the wrong magnetic order, or give one to a crystal that really has none.", "With a U, an order of the d orbitals can distort a crystal far more than it really does."], "caution": "Some of these results are doubtful; see the notes after them.", "values": {"has_imaginary_modes": true, "most_imaginary_frequency_cm-1": -32, "most_imaginary_at": "q = (1/2, 0, 0)", "highest_frequency_cm-1": 759, "optical_frequencies_at_gamma_cm-1": [104, 128, 131, 140, 143, 174, 186, 187, 196, 229, 237, 242, 262, 265, 275, 281, 298, 303, 316, 319, 335, 337, 361, 387, 492, 521, 527, 546, 646, 682], "highest_longitudinal_frequency_at_gamma_cm-1": 759, "frequencies_at_zone_boundary_cm-1": {"q = (1/2, 0, 0)": [-32, 91, 116, 121, 129, 144, 155, 163, 180, 187, 193, 223, 225, 245, 249, 258, 267, 270, 288, 293, 318, 322, 333, 353, 358, 380, 381, 462, 507, 565, 604, 646, 718], "q = (1/2, 1/2, 1/2)": [13, 52, 112, 126, 139, 150, 154, 164, 174, 186, 191, 223, 238, 241, 242, 254, 266, 271, 282, 301, 310, 316, 325, 348, 369, 369, 389, 492, 529, 548, 553, 648, 711], "q = (1/2, 1/2, 0)": [17, 105, 124, 133, 140, 147, 149, 166, 186, 194, 199, 204, 215, 230, 240, 252, 258, 277, 303, 308, 321, 321, 329, 335, 354, 368, 387, 480, 533, 556, 574, 649, 714], "q = (1/2, 0, 1/2)": [19, 103, 121, 134, 141, 148, 151, 170, 179, 185, 194, 204, 228, 228, 239, 250, 263, 277, 297, 304, 318, 320, 330, 331, 355, 373, 392, 484, 526, 535, 595, 649, 714], "q = (0, 1/2, 1/2)": [56, 76, 98, 100, 105, 123, 146, 152, 160, 183, 186, 196, 223, 225, 244, 264, 267, 276, 286, 316, 318, 324, 332, 338, 349, 365, 373, 461, 525, 578, 595, 646, 718], "q = (0, 0, 1/2)": [69, 94, 104, 106, 123, 128, 136, 143, 157, 173, 193, 200, 222, 234, 246, 249, 259, 276, 278, 312, 312, 328, 335, 342, 346, 370, 381, 502, 524, 546, 595, 647, 707], "q = (0, 1/2, 0)": [71, 88, 104, 113, 124, 135, 136, 139, 159, 171, 182, 194, 217, 235, 246, 257, 266, 268, 280, 311, 316, 328, 334, 343, 347, 374, 384, 501, 526, 529, 606, 647, 717]}, "dispersion_cm-1": {"(ζ, 0, 0)": {"ζ = 0": [0, 0, 0, 104, 131, 139, 143, 147, 174, 186, 190, 196, 229, 237, 247, 262, 265, 275, 298, 301, 316, 319, 331, 337, 361, 362, 387, 492, 521, 533, 603, 646, 713], "ζ = 1/4*": [49, 74, 80, 122, 128, 142, 146, 157, 170, 189, 193, 217, 225, 230, 238, 257, 261, 286, 293, 301, 311, 318, 331, 346, 355, 374, 390, 473, 515, 553, 601, 649, 715], "ζ = 1/2": [-32, 91, 116, 121, 129, 144, 155, 163, 180, 187, 193, 223, 225, 245, 249, 258, 267, 270, 288, 293, 318, 322, 333, 353, 358, 380, 381, 462, 507, 565, 604, 646, 718]}, "(0, ζ, 0)": {"ζ = 0": [0, 0, 0, 104, 129, 131, 140, 143, 174, 186, 191, 225, 230, 237, 242, 262, 275, 276, 281, 298, 303, 319, 329, 337, 361, 364, 395, 492, 521, 529, 613, 646, 712], "ζ = 1/4*": [41, 60, 85, 104, 122, 128, 142, 145, 175, 179, 181, 213, 223, 231, 243, 259, 269, 276, 281, 304, 312, 326, 330, 336, 357, 366, 392, 496, 523, 529, 610, 647, 714], "ζ = 1/2": [71, 88, 104, 113, 124, 135, 136, 139, 159, 171, 182, 194, 217, 235, 246, 257, 266, 268, 280, 311, 316, 328, 334, 343, 347, 374, 384, 501, 526, 529, 606, 647, 717]}, "(0, 0, ζ)": {"ζ = 0": [0, 0, 0, 104, 128, 131, 140, 143, 174, 186, 188, 219, 229, 237, 249, 262, 275, 276, 282, 298, 307, 319, 328, 337, 345, 361, 403, 492, 521, 545, 601, 646, 705], "ζ = 1/4*": [40, 58, 82, 108, 118, 129, 139, 146, 173, 176, 190, 217, 224, 226, 247, 259, 264, 278, 279, 306, 309, 326, 331, 337, 350, 359, 396, 498, 522, 545, 598, 647, 706], "ζ = 1/2": [69, 94, 104, 106, 123, 128, 136, 143, 157, 173, 193, 200, 222, 234, 246, 249, 259, 276, 278, 312, 312, 328, 335, 342, 346, 370, 381, 502, 524, 546, 595, 647, 707]}}, "density_of_states": {"bin_width_cm-1": 40, "percent_of_modes": [1, 3, 7, 13, 9, 11, 10, 12, 10, 7, 0, 1, 4, 3, 3, 1, 3, 3, 0], "percent_imaginary": 0.2}, "mean_frequency_cm-1": null, "zero_point_energy_meV_per_atom": null, "vibrational_entropy_J_per_K_mol_atoms": null, "isochoric_heat_capacity_J_per_K_mol_atoms": null}, "structure": {"cell": {"a": 4.484, "b": 5.907, "c": 5.937, "alpha": 74.55, "beta": 74.68, "gamma": 73.93}, "sites": [["Ca", "2i", 0.3591, 0.336, 0.3458], ["Cr", "1a", 0, 0, 0], ["F", "2i", 0.1909, 0.5879, 0.5977], ["F", "2i", 0.2347, 0.1214, 0.1144], ["F", "2i", 0.257, 0.6982, 0.0554], ["F", "2i", 0.2585, 0.0472, 0.6924]], "relaxed_in": "r²SCAN+U (U = 1 eV on Cr)", "starting_structure": "a guess, made by putting other elements into another crystal's structure, and relaxing or resizing it with learned potentials"}, "ground_state": {"method": "r²SCAN+U", "program": "our DFT code", "energy_above_hull_meV_per_atom": 0, "magnetic_order": "ferromagnetic", "kind_of_order_is_decided_in_this_method": false}, "notes_on_the_results": {"notes": ["There are imaginary modes at 1 of the 8 wavevectors that were calculated. The lowest calculated mode is 32i cm⁻¹ at q = (1/2, 0, 0). It has 100% of its kinetic energy on F. F moves furthest. So the crystal would distort at 0 K, unless zero-point motion prevents it. Heat can make such a structure stable, which harmonic phonons can't show.", "The sums over the modes don't count as values, since they need every mode to be real. With every imaginary mode, which is 0.2% of all, taken as a real one of the same size, the sums over the zone give a mean frequency of 294 cm⁻¹, a zero-point energy of 54.6 meV per atom, and at 298 K an entropy of 23.0 and a heat capacity of 20.7 J/(K·mol of atoms). The lowest gap in the spectrum runs from 429 to 461 cm⁻¹.", "The forces are those of its calculated ferromagnetic order at 0 K.", "Its d or f orbitals are ordered, and how its modes split depends on which of their states the search found.", "The remaining notes are on the crystal's structure and ground state.", "The crystal's relaxation began in space group C2/m with 11 atoms in the primitive cell, and didn't keep that symmetry.", "The magnetic order is undecided, since the lowest states are too close to rank with confidence."]}, "run_times": {"this_property": ["Our DFT code, r²SCAN+U single point, 163 runs (spin-polarised): from 12 s (11 atoms, 192 k-points) to 3.6 min (22 atoms, 96 k-points) on 16 vCPUs, summing to 2.2 h.", "Our DFT code, PBEsol+U single point, 4 runs (11 atoms, spin-polarised): from 9 s to 16 s (both of those: 45 k-points, light settings) on 4 vCPUs (Intel Xeon), summing to 51 s.", "Our DFT code, PBEsol+U single point (11 atoms, 360 k-points, spin-polarised): 16 s on 16 vCPUs (AMD EPYC).", "Our DFT code, PBEsol+U search for the lowest filling of the orbitals, 2 runs (11 atoms, 18 k-points, spin-polarised, light settings): 6 to 48 s each on 4 vCPUs (Intel Xeon).", "Our DFT code, PBEsol+U relaxation, 3 runs (11 atoms, spin-polarised): from 8 s (140 k-points, 2 steps) to 28 s (294 k-points, 2 steps) on 16 vCPUs, summing to 45 s.", "Our DFT code, PBEsol+U single point with band energies, 2 runs (11 atoms, 294 k-points, spin-polarised): 11 s (bands at 467 k-points) and 19 s (bands at 16 k-points) on 16 vCPUs.", "Our DFT code, PBEsol+U DFPT permittivity and Born charges with their ground state (11 atoms, 175 k-points, further k-points of its own for the field's response, spin-polarised): 72 s on 16 vCPUs (Intel Xeon).", "phonopy, phonon spectrum and thermal properties from given force constants (11 atoms): 5 s on 4 vCPUs (AMD EPYC).", "phonopy, phonon density of states from given force constants (11 atoms): 3 s on 4 vCPUs (AMD EPYC).", "phonopy, phonon dispersion from given force constants (11 atoms): 1 s on 4 vCPUs (AMD EPYC).", "Together these used 36 vCPU-hours."]}}